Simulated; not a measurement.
{"formula": "Ca3Cu2Sn3", "space_group": "C2/m", "property": "Bader charges", "method": {"name": "r²SCAN, with Bader's analysis of the density", "program": "our DFT code", "known_error": "In our tests on over 100 crystals, our DFT code's and VASP's mean charges of an element differed by 0.01 e in the median, and by about 0.3 e at most, in perchlorates, where our DFT code's match a calculation with all the electrons."}, "notes": ["Sites are numbered by element in the order of the structure's list, and are given only where an element's atoms differ by 0.05 e or more.", "A Bader charge is not an oxidation state: in a salt it's usually smaller, and in an alloy it also counts how the atoms share the space.", "Our own script averages the atoms' charges, and gives any maximum of the density on a bond between two like atoms of a non-metal or metalloid to those atoms.", "Electrons between the atoms, as in an electride, count as an atom's unless the density has a maximum there.", "The values leave out spin–orbit coupling."], "structure": {"cell": {"a": 17.024, "b": 4.417, "c": 5.236, "beta": 100}, "sites": [["Ca", "2a", 0, 0, 0], ["Ca", "4i", 0.1526, 0, 0.5826], ["Cu", "4i", 0.2261, 0, 0.1056], ["Sn", "2d", 0, 0.5, 0.5], ["Sn", "4i", 0.3572, 0, 0.9023]], "relaxed_in": "r²SCAN", "starting_structure": "a calculated one from the Alexandria database"}, "values": {"mean_charges_e": {"Ca": 1.35, "Cu": -0.57, "Sn": -0.97}, "charges_of_unlike_sites_e": {"Sn1": -1.17, "Sn2": -0.88}, "mean_basin_volumes_Å3": {"Ca": 15.0, "Cu": 19.8, "Sn": 36.4}}, "ground_state": {"method": "r²SCAN", "program": "our DFT code", "energy_above_hull_meV_per_atom": 94, "magnetic_order": "none"}, "notes_on_the_results": {"notes": ["The remaining notes are on the crystal's structure and ground state.", "Another structure of this formula, one from Alexandria in space group Cmcm, lies 81 meV per atom below the crystal."]}, "run_times": {"this_property": ["Our DFT code, r²SCAN single point with Bader charges (8 atoms, 512 k-points): 10 s on 16 vCPUs (AMD EPYC)."]}}